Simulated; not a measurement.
{"formula": "AgCoF3", "space_group": "P-1", "property": "infrared spectrum", "method": {"name": "r²SCAN+U (U = 2.3 eV on Co), from the harmonic vibrations at Γ and the Born charges, with those charges from Berry phases, and with the electronic permittivity in HSE06", "program": "dft", "known_error": "In our tests of r²SCAN on 200 measured infrared and Raman lines of 41 crystals, half of the frequencies were within 1.6% and nine in ten within 7%, soft ones worst, but no intensity was compared with a measurement; none of those tests was on a magnet."}, "notes": ["In our tests HSE06's electronic permittivity was 5% below the measured one in MnO, and 7 to 25% below PBEsol+U's in four oxides.", "By symmetry, the optical modes are 15Ag, seen in Raman spectra alone; and 12Au, seen in infrared spectra alone.", "Only a few kinds of bond are examined in naming a mode's motion, so it may also stretch others.", "The magnetic order has less symmetry than the atoms, and the modes are averaged over its domains, so any splitting that it causes is left out.", "The lines are at their harmonic, transverse frequencies. Stability away from Γ wasn't calculated. Intensities are areas, averaged over directions and for a mole of the formula as it's written. A relative one has the largest as 100, and is null where symmetry forbids the line. Only the main shares of the kinetic energy are given.", "The remaining notes are on the crystal's structure and ground state.", "The crystal's structure is within 0.1 Å of space group R-3.", "In our tests on five chlorides and bromides, the gap in r²SCAN with a U was up to 1.5 eV too narrow. We have tested no fluoride, whose gap may be several eV too narrow.", "r²SCAN+U can choose the wrong magnetic order, or give one to a crystal that really has none.", "With a U, an order of the d orbitals can distort a crystal far more than it really does."], "caution": "Some of these results are doubtful; see the notes after them.", "structure": {"cell": {"a": 5.379, "b": 5.397, "c": 6.305, "alpha": 65.3, "beta": 65.14, "gamma": 60.15}, "sites": [["Ag", "2i", 0.1412, 0.1459, 0.0667], ["Co", "2i", 0.338, 0.337, 0.4862], ["F", "2i", 0.0608, 0.6977, 0.2939], ["F", "2i", 0.3084, 0.5432, 0.7109], ["F", "2i", 0.4595, 0.0609, 0.2875]], "relaxed_in": "r²SCAN+U (U = 2.3 eV on Co)", "starting_structure": "a calculated one from the Alexandria database"}, "values": {"infrared_active_lines": 12, "strongest_line_cm-1": 369, "its_intensity_km_per_mol": 277, "total_intensity_km_per_mol": 1001, "highest_polar_longitudinal_frequency_cm-1": 472, "lines": [{"frequency_cm-1": 71, "symmetry": "Ag", "relative_intensity": null, "raman_active": true, "kinetic_energy": "Ag 93%"}, {"frequency_cm-1": 72, "symmetry": "Ag", "relative_intensity": null, "raman_active": true, "kinetic_energy": "Ag 94%"}, {"frequency_cm-1": 74, "symmetry": "Ag", "relative_intensity": null, "raman_active": true, "kinetic_energy": "Ag 91%"}, {"frequency_cm-1": 94, "symmetry": "Au", "relative_intensity": 7, "raman_active": false, "kinetic_energy": "Ag 51%, Co 27%, F 22%"}, {"frequency_cm-1": 96, "symmetry": "Au", "relative_intensity": 7, "raman_active": false, "kinetic_energy": "Ag 50%, Co 28%, F 22%"}, {"frequency_cm-1": 119, "symmetry": "Ag", "relative_intensity": null, "raman_active": true, "kinetic_energy": "F 97%"}, {"frequency_cm-1": 125, "symmetry": "Au", "relative_intensity": 18, "raman_active": false, "kinetic_energy": "F 51%, Ag 40%"}, {"frequency_cm-1": 138, "symmetry": "Ag", "relative_intensity": null, "raman_active": true, "kinetic_energy": "F 92%"}, {"frequency_cm-1": 156, "symmetry": "Ag", "relative_intensity": null, "raman_active": true, "kinetic_energy": "Co 70%, F 28%"}, {"frequency_cm-1": 176, "symmetry": "Au", "relative_intensity": 11, "raman_active": false, "kinetic_energy": "F 87%"}, {"frequency_cm-1": 177, "symmetry": "Au", "relative_intensity": 11, "raman_active": false, "kinetic_energy": "F 86%"}, {"frequency_cm-1": 178, "symmetry": "Ag", "relative_intensity": null, "raman_active": true, "kinetic_energy": "F 85%"}, {"frequency_cm-1": 211, "symmetry": "Au", "relative_intensity": 0, "raman_active": false, "kinetic_energy": "F 67%, Co 21%"}, {"frequency_cm-1": 222, "symmetry": "Ag", "relative_intensity": null, "raman_active": true, "kinetic_energy": "Co 78%, F 19%"}, {"frequency_cm-1": 235, "symmetry": "Ag", "relative_intensity": null, "raman_active": true, "kinetic_energy": "Co 74%, F 23%"}, {"frequency_cm-1": 256, "symmetry": "Ag", "relative_intensity": null, "raman_active": true, "kinetic_energy": "F 98%", "motion": "stretches Co–F"}, {"frequency_cm-1": 258, "symmetry": "Ag", "relative_intensity": null, "raman_active": true, "kinetic_energy": "F 94%", "motion": "stretches Co–F"}, {"frequency_cm-1": 272, "symmetry": "Au", "relative_intensity": 28, "raman_active": false, "kinetic_energy": "F 93%", "motion": "stretches Co–F"}, {"frequency_cm-1": 281, "symmetry": "Au", "relative_intensity": 11, "raman_active": false, "kinetic_energy": "F 97%", "motion": "stretches Co–F"}, {"frequency_cm-1": 329, "symmetry": "Au", "relative_intensity": 74, "raman_active": false, "kinetic_energy": "F 73%, Co 27%", "motion": "stretches Co–F"}, {"frequency_cm-1": 344, "symmetry": "Au", "relative_intensity": 91, "raman_active": false, "kinetic_energy": "F 67%, Co 33%", "motion": "stretches Co–F"}, {"frequency_cm-1": 362, "symmetry": "Ag", "relative_intensity": null, "raman_active": true, "kinetic_energy": "F 82%, Co 18%", "motion": "stretches Co–F"}, {"frequency_cm-1": 369, "symmetry": "Au", "relative_intensity": 100, "raman_active": false, "kinetic_energy": "F 57%, Co 43%", "motion": "stretches Co–F"}, {"frequency_cm-1": 384, "symmetry": "Ag", "relative_intensity": null, "raman_active": true, "kinetic_energy": "F 83%, Co 16%", "motion": "stretches Co–F"}, {"frequency_cm-1": 386, "symmetry": "Ag", "relative_intensity": null, "raman_active": true, "kinetic_energy": "F 82%, Co 17%", "motion": "stretches Co–F"}, {"frequency_cm-1": 411, "symmetry": "Au", "relative_intensity": 2, "raman_active": false, "kinetic_energy": "F 100%", "motion": "stretches Co–F"}, {"frequency_cm-1": 430, "symmetry": "Ag", "relative_intensity": null, "raman_active": true, "kinetic_energy": "F 99%", "motion": "stretches Co–F"}]}, "ground_state": {"method": "r²SCAN+U", "program": "dft", "energy_above_hull_meV_per_atom": 40, "magnetic_order": "ferromagnetic", "kind_of_order_is_decided_in_this_method": false}, "notes_on_the_results": {"notes": ["The second strongest line, at 344 cm⁻¹, is 91% as strong as the strongest, so a small error could make them change places.", "The Born charges, as means over directions and each element's atoms, are 1.37 for Ag, 2.22 for Co and −1.20 for F. A line's dipole needn't follow from the mean Born charges, since their principal values run from −1.50 to −0.77 for F.", "The remaining notes are on the crystal's structure and ground state.", "The crystal's relaxation began in space group R-3 with 10 atoms in the primitive cell, and didn't keep that symmetry.", "The crystal lies 40 meV per atom above another structure of this formula, one from our own calculations in space group C2/c.", "The magnetic order is undecided, since the lowest states are too close to rank with confidence.", "The gap depends on the order: in r²SCAN+U and on the same k-points, another state, with opposed spins and no net moment, has a gap that is 0.12 eV wider."]}, "run_times": {"this_property": ["r²SCAN+U finite-difference Γ-point phonons with their ground state (10 atoms, 5×5×5 k-mesh, spin-polarised): 14 min on 16 vCPUs (Intel Xeon).", "r²SCAN+U single point with Berry-phase polarisation, 61 runs (10 atoms, 180 k-points, spin-polarised): 16 to 63 s each on 16 vCPUs, summing to 31 min.", "HSE06 single point (10 atoms, 48 k-points, spin-polarised): 5.9 min on 16 vCPUs (Intel Xeon).", "HSE06 DFPT permittivity and Born charges with their ground state (10 atoms, 48 k-points, further k-points of its own for the field's response, spin-polarised): 26 min on 16 vCPUs (Intel Xeon).", "Together these used 20 vCPU-hours."]}}